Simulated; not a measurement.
{"formula": "Ba3CaZn2", "space_group": "P4/mmm", "property": "plasma frequency and Fermi velocity", "method": {"name": "r²SCAN", "program": "The DFT code and BoltzTraP2 26.3.1", "known_error": "In our tests on 28 metals, its plasma frequencies missed the measured ones by 13% in the median and were mostly too high, most of all in the magnets Fe and FeSn, at 1.7 and 2.6 times the measured."}, "notes": ["BoltzTraP2 interpolated the bands from 1360 irreducible k-points. The sums over the Fermi surface are at 300 K, without spin–orbit coupling, averaged over magnetic domains. The plasma frequency is Drude's, unscreened. All electrons are taken to have one mean free path λ, which isn't calculated. Correlations that make electrons heavier are left out.", "These are the figures of the magnetic order that is given, and can change much with that order."], "values": {"plasma_frequency_eV": 2.48, "rms_fermi_velocity_1e5_m_per_s": 3.35, "resistivity_times_mean_free_path_1e-16_ohm_m2": 28.5, "lowest_plasma_frequency_eV": 1.78, "highest_plasma_frequency_eV": 2.77, "resistivity_times_mean_free_path_along_best_axis_1e-16_ohm_m2": 23.2, "resistivity_times_mean_free_path_along_worst_axis_1e-16_ohm_m2": 52.4}, "structure": {"cell": {"a": 4.101, "c": 14.41}, "sites": [["Ba", "1a", 0, 0, 0], ["Ba", "2g", 0, 0, 0.277], ["Ca", "1d", 0.5, 0.5, 0.5], ["Zn", "2h", 0.5, 0.5, 0.1449]], "relaxed_in": "r²SCAN", "starting_structure": "a calculated one from the Alexandria database"}, "ground_state": {"method": "r²SCAN", "program": "dft", "energy_above_hull_meV_per_atom": null, "magnetic_order": "antiferromagnetic"}, "notes_on_the_results": {"notes": ["The plasma frequency is 2.77 eV in the ab plane and 1.78 along c, with a root mean square of 2.48. On their own k-mesh, these sums have 0.85 states per eV and atom at the Fermi level.", "The resistivity times λ is 23.2 × 10⁻¹⁶ Ω m² in the ab plane and 52.4 along c, with a harmonic mean of 28.5.", "The remaining notes are on the crystal's structure and ground state.", "The spin density's absolute value adds up to 0.75 μB per formula unit, and the moments within atomic spheres, without their signs, to 0.04. Before it's relaxed, this state lies 5.7 meV per atom below the one without spin, and 5.7 on a finer k-mesh. DFT often gives a metal weak moments that the real one lacks, so this one's may not be real.", "The energy above the hull has no value, since the competing phases weren't searched for spins that no one atom holds, which could lower them too. Another structure of this formula, one from OQMD in space group P4mm, lies 21 meV per atom below the crystal's state without spin."]}, "run_times": {"this_property": ["r²SCAN single point with band energies, 2 runs (12 atoms, 216 k-points, spin-polarised): 8.1 min (bands at 42 k-points) and 9.3 min (bands at 92 k-points) on 4 vCPUs (Intel Xeon).", "r²SCAN single point with band energies, 8 runs (12 atoms, 216 k-points, spin-polarised): from 2.4 min (bands at 680 k-points) to 4.8 min (bands at 320 k-points) on 16 vCPUs (Intel Xeon), summing to 34 min.", "BoltzTraP2, band interpolation and Boltzmann transport, 5 runs (12 atoms, 22 bands): from 5 s (42 irreducible k-points) to 17 s (1,360 irreducible k-points) on 4 vCPUs, summing to 43 s.", "Together these used 10 vCPU-hours."]}}